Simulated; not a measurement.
{"material": "amorphous Mg₀.₉Hf₀.₁O₁.₁ on monolayer WSe₂", "family": "amorphous insulators on monolayer channels", "design": {"channel": "WSe2", "host": "Mg", "guest": "Hf", "share": 0.1, "nitrogen": 0}, "what": "one periodic stack of amorphous Mg₀.₉Hf₀.₁O₁.₁ and monolayer WSe₂, with two interfaces", "formula": "Hf7Mg64W12H8O82Se24", "method": "A stack is periodic, with one perfect trigonal prismatic sheet of 12 formula units between the two faces of a film of the insulator. The film was melted and quenched alone by the learned potential PET-MAD, with every mass set to 25 u, and four hydrogens on each face, which extra anions balance (two H₂O in an oxide). Restraints kept it within 21 Å, the anions apart, and each hydrogen on an anion near its face. That potential, with D3's dispersion, laid the sheet on the film and set the stack's height. Then r²SCAN+rVV10 relaxed its atoms for up to about eight steps at Γ, and r²SCAN at one other k-point lined up the sheet and the film's middle by the potentials at their atoms. The insulator's edges are medians over 6 cells of the glass alone, which PET-MAD quenched and r²SCAN relaxed. They are from PBE0 with 1/ε∞ of exact exchange, in one snapshot of PET-MAD's zero-point and 300 K vibrations. The sheet is cut from the 2H crystal, as r²SCAN+rVV10 relaxes that. Its edges are the free sheet's in HSE06, each moved as spin–orbit coupling moves r²SCAN's. The code is our DFT code, but for the crystal, the spin–orbit shifts and the glass's ε∞, which are VASP's.", "check_against_measurements": {"summary": "This method failed its check, against 20 barriers for holes by photoemission on MoS₂ and WS₂ of one or more layers. A change of insulator was 1.31 eV off (root mean square), where 0.5 was allowed and predicting no change gives 1.28. The values were 1.0 eV off, and the worst, one each of TiO₂ and ZnO, 2.5 eV. Three changes of channel on silica were 0.95 eV off, against 0.57. Six conduction edges by internal photoemission were from 0.4 eV too low to 1.4 eV too high. These figures are from before hydrogen was tethered to the anions in the melt. The channel's gap, which the barrier for electrons subtracts, is unchecked, as are the density, the permittivity and the bonds.", "properties": {}}, "caveats": ["The barriers rest on the dipoles of the film's faces, which the potential and the assumed amount of hydrogen set, and the standard errors leave that out. The potential feels no long-range field, and nothing keeps a film unpolarised. So a stack's barriers are for the film's middle, between faces whose own can differ by 2 eV. An insulator that is grown on a sheet may meet it quite differently, and its screening of the sheet's gap isn't included.", "A stack has a gap if r²SCAN gives it over 0.3 eV at its one k-point. The others are averaged in, and the mean is unsound if they are the majority.", "By our own rule, a cell is partly crystallised if its cations' strongest Bragg peak is over half a perfect crystal's. Glassy ones have 0.15 to 0.4 of it, and some lie between.", "The hybrid's gaps of these glasses can miss those of real films by about 2 eV either way. Silica's is 9.9 eV against a measured 8.9 (Afanas'ev and Stesmans, 2000).", "The quick quench leaves defects in some films, such as molecules of water, or silicon with under four anions."], "this_stack": {"electron_barrier_ev": 2.33, "hole_barrier_ev": 1.761, "r2scan_gap_at_one_k_point_ev": 1.306}, "mean_of_all_stacks": {"electron_barrier_ev": 2.416, "hole_barrier_ev": 1.674, "percent_with_a_gap": 100.0}, "partly_crystallised": false, "strongest_bragg_peak_of_the_cations": 0.128, "closest_pair_across_without_hydrogen": {"atoms": "Se–O", "angstrom": 2.98}, "hydrogens_on_no_anion": 0, "oxygens_with_two_or_more_hydrogens": 0, "quench_ps": 15.0, "structure_from_learned_potential": {"lattice_angstrom": [[11.424, 0.0, 0.0], [-5.712, 9.894, 0.0], [0.0, 0.0, 25.862]], "sites_fractional": [["W", 0.1746, 0.6451, 0.0612], ["Se", 0.8415, 0.3118, 0.9968], ["Se", 0.8421, 0.3128, 0.1261], ["W", 0.3386, 0.9751, 0.0614], ["Se", 0.0075, 0.6452, 0.9972], ["Se", 0.0073, 0.6451, 0.1254], ["W", 0.1731, 0.1442, 0.0609], ["Se", 0.8412, 0.8124, 0.9974], ["Se", 0.8404, 0.8113, 0.1256], ["W", 0.341, 0.4797, 0.0606], ["Se", 0.0075, 0.1454, 0.9967], ["Se", 0.0075, 0.1448, 0.1256], ["W", 0.5077, 0.8117, 0.061], ["Se", 0.1738, 0.4783, 0.9966], ["Se", 0.1746, 0.479, 0.1255], ["W", 0.5079, 0.3124, 0.0613], ["Se", 0.1745, 0.9782, 0.9966], ["Se", 0.1738, 0.9781, 0.1255], ["W", 0.674, 0.6451, 0.061], ["Se", 0.3409, 0.3115, 0.9969], ["Se", 0.3391, 0.3123, 0.1242], ["W", 0.8411, 0.9788, 0.0613], ["Se", 0.508, 0.6454, 0.9963], ["Se", 0.5079, 0.6454, 0.1251], ["W", 0.6782, 0.1449, 0.0617], ["Se", 0.3407, 0.8111, 0.9966], ["Se", 0.3407, 0.8106, 0.1258], ["W", 0.8408, 0.478, 0.0613], ["Se", 0.5093, 0.1429, 0.9994], ["Se", 0.5078, 0.1421, 0.1241], ["W", 0.0077, 0.8122, 0.0613], ["Se", 0.6738, 0.4776, 0.9967], ["Se", 0.6747, 0.4794, 0.1252], ["W", 0.0077, 0.312, 0.0613], ["Se", 0.6751, 0.9783, 0.9968], ["Se", 0.6744, 0.977, 0.126], ["Mg", 0.9246, 0.0328, 0.5566], ["O", 0.1636, 0.3926, 0.6905], ["Mg", 0.5445, 0.706, 0.7029], ["Mg", 0.6424, 0.1644, 0.8092], ["Hf", 0.1637, 0.2776, 0.4566], ["O", 0.7974, 0.6406, 0.359], ["Mg", 0.1728, 0.3796, 0.3417], ["O", 0.1407, 0.0612, 0.2553], ["Mg", 0.1407, 0.496, 0.5242], ["Mg", 0.5693, 0.4901, 0.2523], ["O", 0.4916, 0.2923, 0.2223], ["Mg", 0.5789, 0.8072, 0.3872], ["Hf", 0.9118, 0.286, 0.6343], ["O", 0.4149, 0.5288, 0.2534], ["O", 0.4942, 0.1345, 0.4175], ["Mg", 0.8238, 0.5534, 0.8377], ["Mg", 0.3448, 0.2183, 0.2773], ["O", 0.1745, 0.7107, 0.7009], ["Mg", 0.7554, 0.442, 0.6534], ["Mg", 0.526, 0.34, 0.8422], ["O", 0.0641, 0.3517, 0.5835], ["O", 0.8205, 0.1777, 0.7963], ["O", 0.9458, 0.5183, 0.5167], ["O", 0.7237, 0.2609, 0.6241], ["Mg", 0.1124, 0.6558, 0.6247], ["O", 0.364, 0.062, 0.3068], ["O", 0.809, 0.0231, 0.4929], ["Mg", 0.8723, 0.2186, 0.5146], ["O", 0.4297, 0.1874, 0.792], ["O", 0.4571, 0.7615, 0.4415], ["O", 0.2385, 0.6333, 0.5803], ["O", 0.6617, 0.1361, 0.3021], ["O", 0.241, 0.5796, 0.3441], ["O", 0.0674, 0.7288, 0.2978], ["Mg", 0.0741, 0.6982, 0.4831], ["O", 0.0648, 0.0949, 0.616], ["O", 0.8768, 0.8419, 0.5658], ["O", 0.0279, 0.1567, 0.3994], ["O", 0.452, 0.1194, 0.5861], ["Mg", 0.7082, 0.723, 0.8346], ["Mg", 0.9661, 0.4669, 0.4385], ["Mg", 0.9979, 0.8455, 0.8174], ["O", 0.2654, 0.8005, 0.8559], ["O", 0.3571, 0.3884, 0.6119], ["Mg", 0.8536, 0.0335, 0.777], ["Mg", 0.1583, 0.6939, 0.3555], ["Hf", 0.7439, 0.4523, 0.5261], ["O", 0.4336, 0.1883, 0.8905], ["O", 0.9866, 0.2606, 0.3064], ["O", 0.387, 0.0043, 0.6974], ["O", 0.7013, 0.7894, 0.4423], ["Mg", 0.0086, 0.2911, 0.7443], ["O", 0.8615, 0.7313, 0.8748], ["O", 0.5325, 0.845, 0.7461], ["Mg", 0.3067, 0.5936, 0.4203], ["Mg", 0.0628, 0.094, 0.3298], ["Mg", 0.7004, 0.432, 0.3622], ["O", 0.1956, 0.6268, 0.4672], ["Mg", 0.4286, 0.5375, 0.807], ["Mg", 0.1624, 0.9171, 0.2877], ["O", 0.0509, 0.153, 0.77], ["O", 0.2697, 0.4102, 0.5155], ["Mg", 0.875, 0.6123, 0.2844], ["O", 0.7997, 0.5838, 0.7081], ["Mg", 0.7233, 0.0085, 0.3184], ["O", 0.7633, 0.5951, 0.4811], ["Mg", 0.4721, 0.2704, 0.4607], ["Mg", 0.352, 0.0245, 0.8462], ["O", 0.5087, 0.9971, 0.8347], ["O", 0.8161, 0.1144, 0.5849], ["O", 0.7123, 0.2439, 0.5041], ["O", 0.5362, 0.8494, 0.3158], ["Hf", 0.31, 0.0501, 0.3839], ["Mg", 0.9734, 0.5854, 0.7271], ["O", 0.265, 0.2013, 0.7169], ["Mg", 0.442, 0.7649, 0.5898], ["O", 0.7047, 0.0244, 0.3961], ["O", 0.887, 0.1468, 0.6899], ["Mg", 0.43, 0.4103, 0.3632], ["Mg", 0.6093, 0.0951, 0.5574], ["Mg", 0.1233, 0.6283, 0.8198], ["Mg", 0.1788, 0.2582, 0.5742], ["Mg", 0.6219, 0.4795, 0.74], ["Mg", 0.9735, 0.7802, 0.3845], ["Mg", 0.4811, 0.9829, 0.3284], ["Mg", 0.8485, 0.7776, 0.7153], ["O", 0.9649, 0.8892, 0.4462], ["O", 0.8085, 0.3464, 0.3948], ["O", 0.2959, 0.6227, 0.7942], ["O", 0.5605, 0.6939, 0.5559], ["O", 0.3396, 0.3549, 0.8316], ["Mg", 0.2162, 0.5683, 0.7248], ["Mg", 0.8929, 0.3578, 0.8238], ["O", 0.023, 0.6521, 0.4104], ["O", 0.0237, 0.3387, 0.47], ["O", 0.3141, 0.8774, 0.3833], ["Hf", 0.4516, 0.8081, 0.8157], ["Mg", 0.6652, 0.6109, 0.4164], ["O", 0.719, 0.3531, 0.8268], ["O", 0.2495, 0.2651, 0.3259], ["O", 0.8363, 0.8543, 0.7843], ["Mg", 0.3148, 0.938, 0.5616], ["O", 0.5293, 0.3617, 0.3121], ["Mg", 0.2459, 0.4966, 0.6238], ["O", 0.4723, 0.9054, 0.5307], ["Hf", 0.8575, 0.9893, 0.421], ["Mg", 0.738, 0.9826, 0.648], ["Mg", 0.3402, 0.3849, 0.6894], ["O", 0.0244, 0.4623, 0.7682], ["Mg", 0.8367, 0.2994, 0.3253], ["Mg", 0.4823, 0.3034, 0.602], ["Mg", 0.3441, 0.8324, 0.4634], ["Mg", 0.6787, 0.1747, 0.4277], ["O", 0.0308, 0.9087, 0.693], ["Mg", 0.4519, 0.4928, 0.5422], ["O", 0.5445, 0.63, 0.3544], ["O", 0.9871, 0.6789, 0.7939], ["Hf", 0.234, 0.1839, 0.7959], ["O", 0.4797, 0.5274, 0.7328], ["O", 0.79, 0.4188, 0.2911], ["Mg", 0.5916, 0.832, 0.4964], ["O", 0.9532, 0.4809, 0.6552], ["Mg", 0.6109, 0.2656, 0.2745], ["Mg", 0.418, 0.6538, 0.3072], ["O", 0.214, 0.8906, 0.495], ["O", 0.5251, 0.3657, 0.5278], ["Mg", 0.0294, 0.9081, 0.615], ["O", 0.3813, 0.6637, 0.6648], ["Mg", 0.0719, 0.1048, 0.6916], ["O", 0.0931, 0.1311, 0.5146], ["Mg", 0.1907, 0.8877, 0.6875], ["O", 0.2858, 0.419, 0.4068], ["O", 0.5418, 0.7187, 0.846], ["O", 0.9822, 0.5105, 0.8724], ["O", 0.637, 0.5328, 0.816], ["O", 0.741, 0.6513, 0.2536], ["O", 0.7209, 0.8001, 0.6663], ["O", 0.8395, 0.932, 0.3378], ["O", 0.5606, 0.4183, 0.4142], ["O", 0.1161, 0.961, 0.3564], ["Mg", 0.8249, 0.7789, 0.4954], ["O", 0.7232, 0.5279, 0.5934], ["O", 0.1599, 0.846, 0.6106], ["Mg", 0.7274, 0.7335, 0.3159], ["O", 0.5541, 0.3236, 0.6797], ["O", 0.1707, 0.0051, 0.8287], ["O", 0.5528, 0.9447, 0.6352], ["Mg", 0.4114, 0.846, 0.691], ["O", 0.2748, 0.1618, 0.4412], ["Mg", 0.7113, 0.7015, 0.6004], ["Mg", 0.5416, 0.1121, 0.6496], ["Mg", 0.4172, 0.1747, 0.7197], ["Mg", 0.1357, 0.0043, 0.4811], ["H", 0.4805, 0.2637, 0.1868], ["H", 0.9996, 0.2746, 0.2696], ["H", 0.3654, 0.5149, 0.2219], ["H", 0.1001, 0.0516, 0.222], ["H", 0.873, 0.7512, 0.9113], ["H", 0.9877, 0.5068, 0.9093], ["H", 0.4456, 0.1906, 0.9271], ["H", 0.2678, 0.7885, 0.8928]]}, "structure_after_r2scan": {"lattice_angstrom": [[11.424, 0.0, 0.0], [-5.712, 9.894, 0.0], [0.0, 0.0, 25.862]], "sites_fractional": [["W", 0.2573, 0.6917, 0.0571], ["Se", 0.9239, 0.3575, 0.9935], ["Se", 0.9256, 0.3588, 0.1223], ["W", 0.4235, 0.0246, 0.0571], ["Se", 0.0903, 0.6925, 0.9932], ["Se", 0.0909, 0.6913, 0.1224], ["W", 0.2573, 0.1913, 0.0561], ["Se", 0.9253, 0.8593, 0.9942], ["Se", 0.9234, 0.8578, 0.1227], ["W", 0.4246, 0.5276, 0.0555], ["Se", 0.09, 0.1913, 0.9923], ["Se", 0.0923, 0.1924, 0.1216], ["W", 0.5915, 0.8584, 0.0571], ["Se", 0.2564, 0.5258, 0.9915], ["Se", 0.2587, 0.5259, 0.1212], ["W", 0.5911, 0.3594, 0.0567], ["Se", 0.2565, 0.0234, 0.9923], ["Se", 0.2586, 0.0268, 0.1221], ["W", 0.7569, 0.6909, 0.0577], ["Se", 0.4244, 0.3588, 0.9912], ["Se", 0.4228, 0.362, 0.1191], ["W", 0.924, 0.0255, 0.0578], ["Se", 0.5932, 0.6936, 0.9918], ["Se", 0.5901, 0.6912, 0.1218], ["W", 0.759, 0.1909, 0.058], ["Se", 0.4244, 0.8585, 0.9924], ["Se", 0.4242, 0.8582, 0.1217], ["W", 0.9234, 0.5249, 0.0578], ["Se", 0.5935, 0.1916, 0.9939], ["Se", 0.5915, 0.1917, 0.1213], ["W", 0.0916, 0.859, 0.0582], ["Se", 0.7579, 0.5253, 0.9925], ["Se", 0.756, 0.5242, 0.1225], ["W", 0.0919, 0.3589, 0.0571], ["Se", 0.7582, 0.0252, 0.9927], ["Se", 0.7572, 0.0238, 0.1226], ["Mg", 0.8994, 0.0289, 0.5579], ["O", 0.0915, 0.3579, 0.6863], ["Mg", 0.5182, 0.6875, 0.7054], ["Mg", 0.6207, 0.1545, 0.8062], ["Hf", 0.1438, 0.272, 0.4565], ["O", 0.7806, 0.6365, 0.3589], ["Mg", 0.1478, 0.3693, 0.3429], ["O", 0.127, 0.0523, 0.2537], ["Mg", 0.1262, 0.4915, 0.5242], ["Mg", 0.5534, 0.4847, 0.2528], ["O", 0.4738, 0.2771, 0.2216], ["Mg", 0.5653, 0.8043, 0.3861], ["Hf", 0.8979, 0.2705, 0.643], ["O", 0.4069, 0.5322, 0.2501], ["O", 0.4771, 0.1241, 0.4201], ["Mg", 0.808, 0.5444, 0.8404], ["Mg", 0.325, 0.2107, 0.2772], ["O", 0.1527, 0.6966, 0.7021], ["Mg", 0.733, 0.4235, 0.6581], ["Mg", 0.5096, 0.326, 0.8456], ["O", 0.0233, 0.3291, 0.5791], ["O", 0.8018, 0.1676, 0.7972], ["O", 0.9268, 0.5168, 0.5151], ["O", 0.7064, 0.2338, 0.6596], ["Mg", 0.0884, 0.6422, 0.6242], ["O", 0.3493, 0.058, 0.3077], ["O", 0.7994, 0.0398, 0.4938], ["Mg", 0.8709, 0.2357, 0.5205], ["O", 0.4255, 0.1799, 0.7915], ["O", 0.4382, 0.7533, 0.4384], ["O", 0.2178, 0.6161, 0.5837], ["O", 0.6439, 0.1298, 0.3021], ["O", 0.2221, 0.5717, 0.343], ["O", 0.0535, 0.7216, 0.2943], ["Mg", 0.0618, 0.6959, 0.4824], ["O", 0.0419, 0.0875, 0.6161], ["O", 0.8518, 0.8345, 0.567], ["O", 0.0095, 0.1536, 0.3987], ["O", 0.4549, 0.107, 0.5884], ["Mg", 0.6909, 0.7135, 0.8358], ["Mg", 0.9461, 0.4628, 0.4376], ["Mg", 0.9818, 0.8372, 0.8162], ["O", 0.2475, 0.7914, 0.8559], ["O", 0.3308, 0.3726, 0.6115], ["Mg", 0.8305, 0.0192, 0.7732], ["Mg", 0.141, 0.6883, 0.3534], ["Hf", 0.7248, 0.4459, 0.525], ["O", 0.4286, 0.1703, 0.8967], ["O", 0.9628, 0.2547, 0.3067], ["O", 0.3649, 0.9863, 0.6983], ["O", 0.6846, 0.7888, 0.4444], ["Mg", 0.9743, 0.2698, 0.7503], ["O", 0.8473, 0.7265, 0.8754], ["O", 0.5076, 0.8272, 0.7484], ["Mg", 0.2851, 0.5869, 0.4192], ["Mg", 0.0444, 0.085, 0.3312], ["Mg", 0.6811, 0.428, 0.3623], ["O", 0.1838, 0.6271, 0.4692], ["Mg", 0.4083, 0.522, 0.8111], ["Mg", 0.1476, 0.9107, 0.2878], ["O", 0.0347, 0.1458, 0.7764], ["O", 0.2474, 0.4006, 0.5164], ["Mg", 0.8592, 0.6067, 0.2851], ["O", 0.7796, 0.5678, 0.7116], ["Mg", 0.7102, 0.0057, 0.3179], ["O", 0.7371, 0.5892, 0.4821], ["Mg", 0.4522, 0.2632, 0.4596], ["Mg", 0.3388, 0.0148, 0.8451], ["O", 0.4957, 0.9862, 0.8365], ["O", 0.7806, 0.1011, 0.5912], ["O", 0.6998, 0.2445, 0.5079], ["O", 0.522, 0.8446, 0.3144], ["Hf", 0.294, 0.0416, 0.3846], ["Mg", 0.9536, 0.5719, 0.7282], ["O", 0.2466, 0.1919, 0.7177], ["Mg", 0.418, 0.7437, 0.5907], ["O", 0.6865, 0.0198, 0.3957], ["O", 0.863, 0.1053, 0.6964], ["Mg", 0.4101, 0.4057, 0.3627], ["Mg", 0.5979, 0.0754, 0.5524], ["Mg", 0.1044, 0.6174, 0.8205], ["Mg", 0.1546, 0.2468, 0.5732], ["Mg", 0.6053, 0.4705, 0.7453], ["Mg", 0.954, 0.7763, 0.3864], ["Mg", 0.4662, 0.9762, 0.3289], ["Mg", 0.8271, 0.7629, 0.7151], ["O", 0.947, 0.8861, 0.4469], ["O", 0.7861, 0.3408, 0.396], ["O", 0.2747, 0.6079, 0.7962], ["O", 0.5355, 0.6744, 0.5565], ["O", 0.3262, 0.338, 0.8364], ["Mg", 0.1857, 0.5422, 0.7266], ["Mg", 0.8728, 0.3447, 0.8288], ["O", 0.0087, 0.6491, 0.4095], ["O", 0.0097, 0.3406, 0.4678], ["O", 0.2978, 0.8692, 0.3822], ["Hf", 0.4323, 0.7942, 0.8182], ["Mg", 0.645, 0.607, 0.4165], ["O", 0.7009, 0.3396, 0.8338], ["O", 0.2276, 0.2606, 0.3236], ["O", 0.8166, 0.8414, 0.784], ["Mg", 0.3022, 0.9294, 0.5621], ["O", 0.5084, 0.3558, 0.3113], ["Mg", 0.2164, 0.4735, 0.627], ["O", 0.4534, 0.8884, 0.5309], ["Hf", 0.8394, 0.9905, 0.4238], ["Mg", 0.7119, 0.9587, 0.6517], ["Mg", 0.3638, 0.3729, 0.6861], ["O", 0.0025, 0.4488, 0.7716], ["Mg", 0.8155, 0.2937, 0.3265], ["Mg", 0.4703, 0.2872, 0.6007], ["Mg", 0.3303, 0.829, 0.4618], ["Mg", 0.6646, 0.1688, 0.4305], ["O", 0.0097, 0.898, 0.6927], ["Mg", 0.4276, 0.4752, 0.543], ["O", 0.5287, 0.6251, 0.3538], ["O", 0.9691, 0.6681, 0.795], ["Hf", 0.2164, 0.1746, 0.796], ["O", 0.461, 0.5133, 0.738], ["O", 0.7693, 0.4126, 0.2917], ["Mg", 0.5579, 0.8035, 0.4965], ["O", 0.9317, 0.4704, 0.6526], ["Mg", 0.59, 0.257, 0.276], ["Mg", 0.4019, 0.6483, 0.3065], ["O", 0.2024, 0.8901, 0.4945], ["O", 0.5029, 0.3513, 0.5276], ["Mg", 0.0104, 0.902, 0.6145], ["O", 0.3433, 0.6243, 0.6727], ["Mg", 0.0491, 0.098, 0.692], ["O", 0.0717, 0.1227, 0.514], ["Mg", 0.1681, 0.8744, 0.6877], ["O", 0.2672, 0.4126, 0.4068], ["O", 0.5225, 0.7058, 0.8494], ["O", 0.9665, 0.5039, 0.8748], ["O", 0.6214, 0.5216, 0.8206], ["O", 0.7261, 0.6454, 0.2524], ["O", 0.6929, 0.7739, 0.6676], ["O", 0.823, 0.9264, 0.339], ["O", 0.5413, 0.4125, 0.4137], ["O", 0.1003, 0.9534, 0.3565], ["Mg", 0.8085, 0.7741, 0.496], ["O", 0.7002, 0.505, 0.595], ["O", 0.1419, 0.8373, 0.6102], ["Mg", 0.7123, 0.7299, 0.315], ["O", 0.5178, 0.3279, 0.6795], ["O", 0.1591, 0.9961, 0.8274], ["O", 0.5194, 0.9005, 0.6396], ["Mg", 0.3733, 0.8134, 0.6945], ["O", 0.256, 0.156, 0.4396], ["Mg", 0.689, 0.6841, 0.6006], ["Mg", 0.5256, 0.0734, 0.6523], ["Mg", 0.4006, 0.1612, 0.7188], ["Mg", 0.1193, 0.0004, 0.4809], ["H", 0.461, 0.2403, 0.1874], ["H", 0.9767, 0.2722, 0.27], ["H", 0.3471, 0.5088, 0.221], ["H", 0.084, 0.0445, 0.2211], ["H", 0.8689, 0.7509, 0.9111], ["H", 0.976, 0.501, 0.9115], ["H", 0.5016, 0.1599, 0.9101], ["H", 0.2414, 0.78, 0.8929]]}, "definitions": "The barrier for holes is the channel's valence edge less the insulator's, and that for electrons is the insulator's conduction edge less the channel's. By our own rule, the glass's valence edge passes over one filled level for every 20 anions, which in oxides usually puts it 0.2 to 0.7 eV under the highest, and with nitrogen can put it further. Its conduction edge passes over up to as many empty levels that are spread over fewer than ten atoms.", "run_times": ["r²SCAN and HSE06 on the channel in our DFT code, 2 runs (3 to 12 atoms): 24 to 45 s each on 16 vCPUs (AMD EPYC, Intel Xeon).", "melt, quench and vibrations of the glass with PET-MAD, 6 runs (126 atoms): 3,063 to 3,180 s each on 4 vCPUs (AMD EPYC).", "r²SCAN relaxation of the glass in our DFT code, 6 runs (126 atoms): 109 to 370 s each on 16 vCPUs (AMD EPYC, Intel Xeon).", "levels of the glass in our DFT code, once with HSE06 and twice with dielectric-dependent PBE0, 6 runs (126 atoms): 371 to 721 s each on 16 vCPUs (AMD EPYC).", "melt and quench of the film with PET-MAD, 16 runs (161 atoms): 1,849 to 4,138 s each on 4 vCPUs (AMD EPYC, Intel Xeon).", "relaxation of the sheet on the film with PET-MAD and D3, 16 runs (197 atoms): 452 to 980 s each on 4 vCPUs (AMD EPYC).", "r²SCAN+rVV10 relaxation of the stack in our DFT code, 16 runs (197 atoms): 108 to 332 s each on 16 vCPUs (AMD EPYC, Intel Xeon)."]}